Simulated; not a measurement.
{"formula": "K2OsO2Cl4", "space_group": "I4/mmm", "property": "Mössbauer parameters", "of": {"nucleus": "189Os"}, "method": {"name": "r²SCAN", "program": "dft", "known_error": "These runs use's own PAW data, which differ from the ground state's."}, "notes": ["The parameters are for atoms at rest. Velocities are for the γ ray of 36.2 keV. The coupling is eQVzz, for the ground level's tabulated quadrupole moment Q of +860 mb (Stone, IAEA, INDC(NDS)-0833, 2021).", "The isomer shift is against a source of ¹⁸⁹Ir, from the density at the nucleus by a straight line that is fitted to the measured shifts of 5 sites. So few sites, none of them in an alloy, make the known error itself unsure, and three of them are complex ions, which we calculated in salts of our own choice. We haven't compared this nucleus's calculated couplings with measured ones.", "Spin–orbit coupling is left out, which can move the gradients at and beside Os. In our tests it moved some heavy elements' by next to nothing, and Bi's in Bi₂Se₃ by over half.", "The remaining notes are on the crystal's structure and ground state.", "The gap in r²SCAN is typically 20 to 30% too narrow, by our tests."], "values": {"sites": {"Os": {"isomer_shift_mm_per_s": -0.43, "quadrupole_coupling_mm_per_s": -50.53, "Vzz_1e21_V_per_m2": -70.9, "asymmetry": 0, "Vzz_axis": "along c (towards a neighbouring O)"}}}, "structure": {"cell": {"a": 7.043, "c": 8.599}, "sites": [["K", "4d", 0, 0.5, 0.25], ["Os", "2a", 0, 0, 0], ["O", "4e", 0, 0, 0.2016], ["Cl", "8h", 0.2411, 0.2411, 0]], "relaxed_in": "r²SCAN", "starting_structure": "a measured one from the Crystallography Open Database"}, "ground_state": {"method": "r²SCAN", "program": "dft", "energy_above_hull_meV_per_atom": 14, "magnetic_order": "none"}, "notes_on_the_results": {"notes": ["By Löwdin's projections in the DFT code, Os's d orbitals hold 5.97 electrons, and dxy + dx²−y² − (dxz + dyz)/2 − dz² is +0.96, with z along the axis of Vzz. These counts move charge from anions to cations, so they compare only between sites with like neighbours, and to about 0.03 electron. A positive imbalance makes Vzz more positive, but uneven p orbitals, which aren't counted, often outweigh it."]}, "run_times": {"this_property": ["r²SCAN single point with electric field gradients (9 atoms, 192 k-points): 25 s on 4 vCPUs (Intel Xeon).", "r²SCAN single point (9 atoms, 192 k-points): 12 s on 4 vCPUs (AMD EPYC).", "Together these used 2.5 vCPU-minutes."]}}